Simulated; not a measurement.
{"formula": "Ca3Al2Si3O12", "space_group": "Ia-3d", "property": "point defect", "of": {"defect": "N on O's site"}, "method": {"name": "DD-RSH-CAM supercell at one k-point, with the atoms held where r²SCAN left them after a search in PBEsol, and corrected for its size", "program": "VASP 6.6.1, with our DFT code for the band gap and the permittivities, and pydefect 0.10.1 for the correction", "known_error": "Four deep acceptors' levels were 0.4 to 1.2 eV deeper than measured."}, "notes": ["The remaining notes are on the crystal's structure and ground state.", "The gap in r²SCAN is typically 20 to 30% too narrow, by our tests."], "caution": "Some of these results are doubtful; see the notes after them.", "values": {"host_band_gap_eV": 9.18, "stable_charges": [3, 2, 1, 0, -1], "further_charges_may_be_stable": true, "transition_levels": [{"charges": "+3/+2", "above_valence_band_eV": 1.28, "below_conduction_band_eV": 7.9}, {"charges": "+2/+1", "above_valence_band_eV": 2.65, "below_conduction_band_eV": 6.53}, {"charges": "+1/0", "above_valence_band_eV": 3.12, "below_conduction_band_eV": 6.06}, {"charges": "0/-1", "above_valence_band_eV": 4.81, "below_conduction_band_eV": 4.37}]}, "structure": {"cell": {"a": 11.846}, "sites": [["Ca", "24c", 0.125, 0, 0.25], ["Al", "16a", 0, 0, 0], ["Si", "24d", 0.375, 0, 0.25], ["O", "96h", 0.0383, 0.0451, 0.6512]], "relaxed_in": "r²SCAN", "starting_structure": "a measured one from the Crystallography Open Database"}, "ground_state": {"method": "r²SCAN", "program": "our DFT code", "energy_above_hull_meV_per_atom": 0, "magnetic_order": "none"}, "notes_on_the_results": {"notes": ["Charges from +3 to −1 were calculated, in a supercell of 80 atoms whose images lie 10.3 Å apart. There, at one mean-value k-point, away from Γ, VASP relaxed 17 defect structures with PBEsol, and then, with r²SCAN, the best at each charge that the defect held. A relaxation stops, often at its first step in the second functional, once it is predicted to gain under 4 meV more in the first or 8 meV in the second, and that gain is counted. One that runs out of steps may have up to 50 meV left. The size correction (after Kumagai and Oba) uses a static permittivity of 8.6.", "VASP then ran DD-RSH-CAM on five of the defect's structures and on the perfect cell, with the atoms held. Those are the states that were stable in r²SCAN or might become so, and the hybrid hasn't tested any other charge. The valence-band top is the perfect cell's highest level, moved by r²SCAN's step from its k-point to the true top, and the gap of 9.2 eV is DD-RSH-CAM's by our DFT code. DD-RSH-CAM's share of exact exchange falls from 100% at short range to 33% at long range, which is the inverse of the crystal's electronic permittivity, and is half way between at 0.3 Å.", "As the Fermi level rises through the gap, the defect's charge goes from +3 to +2, then +1, then 0, then −1. (+3/+2) lies 1.28 eV above the valence-band top and 7.90 eV below the conduction-band bottom. (+2/+1) lies 2.65 eV above the valence-band top and 6.53 eV below the conduction-band bottom. (+1/0) lies 3.12 eV above the valence-band top and 6.06 eV below the conduction-band bottom. (0/−1) lies 4.81 eV above the valence-band top and 4.37 eV below the conduction-band bottom.", "Counting from the valence-band top, the study from r²SCAN's energies, in HSE06's gap of 7.1 eV, has (+2/+1) at 1.05 eV; (+1/0) at 1.69 eV; (0/−1) at 3.24 eV. That puts (+2/+1) 6.02 eV, (+1/0) 5.38 eV and (0/−1) 3.82 eV below HSE06's conduction-band bottom.", "At a charge of −1, it has 1 Si at 1.65 Å, 1 Al at 1.86 Å and 2 Ca at 2.28 to 2.34 Å, where O had 1 Si at 1.65 Å, 1 Al at 1.92 Å and 2 Ca at 2.32 to 2.49 Å. At a charge of 0, with one unpaired electron and 81% of the atoms' spin on one N, it has 1 Si at 1.72 Å, 1 Al at 1.96 Å and 2 Ca at 2.38 to 2.47 Å, where O had 1 Si at 1.65 Å, 1 Al at 1.92 Å and 2 Ca at 2.32 to 2.49 Å. At a charge of +1, with two unpaired electrons and 78% of the atoms' spin on one N, it has 1 Si at 1.78 Å, 1 Al at 2.03 Å and 1 Ca at 2.53 Å, where O had 1 Si at 1.65 Å, 1 Al at 1.92 Å and 2 Ca at 2.32 to 2.49 Å (of which 1 Ca is now 2.71 Å away). At a charge of +2, with one unpaired electron and 78% of the atoms' spin on one N, it has 1 O at 1.41 Å, 1 Si at 1.83 Å and 1 Ca at 2.65 Å, where O had 1 Si at 1.65 Å, 1 Al at 1.92 Å and 2 Ca at 2.32 to 2.49 Å (of which 1 Ca is now 2.99 Å away and 1 Al is now 2.22 Å away), and lies 0.7 Å off the site, and one O atom has moved 0.8 Å towards the defect's site. At a charge of +3, it has 2 O at 1.50 Å and 1 Al at 1.94 Å, where O had 1 Si at 1.65 Å, 1 Al at 1.92 Å and 2 Ca at 2.32 to 2.49 Å (of which 2 Ca are now 2.95 to 3.47 Å away and 1 Si is now 1.99 Å away), and lies 1.0 Å off the site.", "At a charge of +3, DD-RSH-CAM leaves a force of 1.3 eV/Å, net of any in the perfect cell, on an atom, so that state might gain up to some tenths of an eV by relaxing.", "No charge more positive than +3 was calculated, though it may reach one, so a level may be missing. Each charge's spin was chosen at a k-point that splits degenerate levels, and in PBEsol unless another came close there, so a higher one may be the true one. Only the nearest neighbours are listed, so longer bonds may be left out.", "In the study in r²SCAN, the last hole at a charge of +3 is bound hardly more deeply, if at all, than one that traps itself in the perfect crystal, which gains 0.77 eV with its self-interaction avoided. So it may belong or pass to the host, and that charge may not be stable. In our tests on nine oxides of Zn, Cd or main-group metals, DD-RSH-CAM's gap was always wider than the measured one, by 0.7 eV on average. So this gap may be too wide, and levels may lie nearer one edge or both than is given."]}, "run_times": {"this_property": ["Our DFT code, r²SCAN DFPT permittivity and Born charges with their ground state (80 atoms, 3×3×3 k-mesh, further k-points of its own for the field's response): 54 s on 16 vCPUs (AMD EPYC).", "Our DFT code, RPA@r²SCAN dielectric matrix at one q-point with its ground state (80 atoms, 1 k-point, 3,468 empty bands, 100 eV screening cutoff): 5.2 min on 16 vCPUs (Intel Xeon).", "Our DFT code, DD-RSH-CAM single point (80 atoms, 2×2×2 k-mesh): 4.4 min on 16 vCPUs (AMD EPYC).", "Our DFT code, r²SCAN single point (80 atoms, 3×3×3 k-mesh): 8 s on 16 vCPUs (AMD EPYC).", "Our DFT code, HSE06 single point (80 atoms, 2×2×2 k-mesh): 2.9 min on 16 vCPUs (AMD EPYC).", "Our DFT code, r²SCAN single point with band energies (80 atoms, 3×3×3 k-mesh, bands at 4 k-points): 12 s on 16 vCPUs (AMD EPYC).", "Our DFT code, r²SCAN DFPT Γ-point phonons, permittivity and Born charges with their ground state (80 atoms, 3×3×3 k-mesh, further k-points of its own for the field's response): 9.0 min on 16 vCPUs (Intel Xeon).", "pydefect, finite-size charge corrections, 23 runs: 2 to 3 s each on 4 vCPUs, summing to 52 s.", "Its runs, timed or not, include those on the perfect crystal, and the semilocal search for the defect's structures."]}}